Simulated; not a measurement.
{"formula": "LuNiC2", "space_group": "Amm2", "property": "relaxed structure and ground state", "method": {"name": "r²SCAN+D4", "program": "dft", "in_general": "The crystal is relaxed with density functional theory in a plane-wave PAW code, using r²SCAN+D4, with spin. That is r²SCAN, a meta-GGA functional, with the D4 correction for dispersion forces. DFT starts from a learned potential's guess (PET-MAD or PET-OMat) where that lies near the starting structure, and from the starting structure too where the guess goes far. A few collinear magnetic orders are tried wherever a moment survives, and the relaxation keeps the starting symmetry unless such an order lowers it. All this is at 0 K, for perfectly ordered crystals, without zero-point energy, spin–orbit coupling or a Hubbard U. D4 adds an attraction between pairs of atoms, whose strength goes by their elements, their numbers of neighbours and their estimated charges, and a term for triples. For many elements the pairs' strength can change abruptly with the number of neighbours, which put steps of up to 40 meV per atom in the energies of their measured crystals as we scaled the cells. Such steps turned up with Be, Na, Mg, K, Ca, Cr, Mn, Fe, Co, Ni, Rb, Sr, Tc, Ru, Pd, In, Sn, Cs, Ba, Eu, Re, Os, Tl and Pb, though seldom with some of them. Smaller ones, of up to about 7 meV per atom, also turned up with some of the other elements, most often Mo and W."}, "notes": ["The dispersion term of r²SCAN+D4 can change abruptly with an atom's number of neighbours. As we scaled measured crystals' cells, this put steps of up to 12 meV per atom in the energies of some with Ni. We didn't check this crystal or its elements' references for such a step. One could make its cell and energy wrong."], "values": {"volume_Å3_per_atom": 11.32, "density_g_per_cm3": 9.45, "formation_energy_eV_per_atom": -0.423, "band_gap_eV": 0.0, "magnetic_order": "none"}, "structure": {"cell": {"a": 3.446, "b": 4.449, "c": 5.909}, "sites": [["Lu", "2a", 0, 0, 0], ["Ni", "2b", 0.5, 0, 0.3911], ["C", "4e", 0.5, 0.1542, 0.7003]], "relaxed_in": "r²SCAN+D4", "starting_structure": "a calculated one from the Materials Project", "before_relaxation": {"space_group": "Amm2", "cell": {"a": 3.448, "b": 4.457, "c": 5.914}, "sites": [["Lu", "2a", 0, 0, 0], ["Ni", "2b", 0.5, 0, 0.3907], ["C", "4e", 0.5, 0.1541, 0.7007]]}}, "notes_on_the_results": {"notes": ["Relaxed LuNiC₂: space group Amm2, 4 atoms in the primitive cell, 11.32 Å³ per atom, 9.45 g/cm³", "Neighbours: Lu has 8 C (4 at 2.56 and 4 at 2.60 Å) and 6 Ni (2 at 2.88 and 4 at 2.89 Å). Ni has 4 C (2 at 1.91 and 2 at 1.95 Å) and 6 Lu (2 at 2.88 and 4 at 2.89 Å). C has 1 C at 1.37 Å, 2 Ni at 1.91 and 1.95 Å and 4 Lu (2 at 2.56 and 2 at 2.60 Å). The shortest Lu–Lu distance is 3.45 Å and Ni–Ni 3.45 Å.", "Formation energy: −0.423 eV per atom, from hcp Lu (space group P6_3/mmc, ferromagnetic in r²SCAN+D4, unlike the real metal; the moments lower it by about 25 meV per atom), ferromagnetic fcc Ni (space group Fm-3m) and graphite (space group P6_3/mmc).", "Magnetism: no moments. No lower state came from starting with parallel spins.", "Band gap (r²SCAN+D4): none, so it is a metal. The density of states at the Fermi level, averaged over about 0.1 eV, is 0.22 per eV per atom."]}, "run_times": {"this_calculation": ["r²SCAN+D4 single point, 4 runs (4 atoms): from 7 s to 13 s (both of those: 640 k-points, spin-polarised, light settings) on 4 vCPUs, summing to 44 s.", "r²SCAN+D4 relaxation (4 atoms, 900 k-points, 6 steps): 29 s on 4 vCPUs (Intel Xeon).", "r²SCAN+D4 relaxation (4 atoms, 4,500 k-points, 5 steps): 15 s on 16 vCPUs (AMD EPYC).", "r²SCAN+D4 single point with band energies (4 atoms, 972 k-points, bands at 726 k-points): 22 s on 4 vCPUs (Intel Xeon).", "Together these used 10 vCPU-minutes."]}}